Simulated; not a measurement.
{"formula": "LiN3", "space_group": "C2/m", "property": "refractive index and optical absorption", "method": {"name": "r²SCAN by independent particles, moved to HSE06's gap, without excitons, local fields, phonons or spin–orbit coupling", "program": "dft", "known_error": "In our tests on 54 crystals with direct gaps over 1.2 eV, it missed the refractive index measured below the gap by 3% on average, while Abbe numbers were about a quarter too high, and absorption near the edge was often only half the measured."}, "notes": ["Local fields, which are strong in a molecule or a molecular ion, would lower the index most along its bonds, and can halve the birefringence.", "Coordinates of k are in the reciprocal axes of the conventional cell.", "The remaining notes are on the crystal's structure and ground state.", "r²SCAN makes azides too stable beside N₂. So an azide can seem stable though the real one would release energy by giving off N₂.", "The gap in r²SCAN is typically 20 to 30% too narrow, by our tests."], "structure": {"cell": {"a": 5.541, "b": 3.296, "c": 4.849, "beta": 105.03}, "sites": [["Li", "2a", 0, 0, 0], ["N", "2d", 0, 0.5, 0.5], ["N", "4i", 0.3849, 0, 0.2605]], "relaxed_in": "r²SCAN", "starting_structure": "a calculated one from the Materials Project"}, "values": {"refractive_index_at_long_wavelengths": 1.82, "electronic_permittivity": 3.57, "refractive_index_at_589_nm": 1.86, "refractive_index_at_589_nm_by_polarisation": {"along b": 1.48, "at 16° from a": 1.5, "at 31° from c": 2.62}, "birefringence_at_long_wavelengths": 1.048, "birefringence_at_589_nm": 1.137, "abbe_number": 31, "onset_of_direct_absorption_at_1_per_μm_eV": 5.53, "onset_above_band_gap_eV": 0.51, "onset_of_direct_absorption_at_10_per_μm_eV": 5.93, "direct_absorption_at_589_nm_per_μm": 0, "efficiency_of_an_ideal_solar_cell_0.5_μm_thick_by_direct_absorption_percent": 0.0}, "ground_state": {"method": "r²SCAN", "program": "dft", "energy_above_hull_meV_per_atom": 52, "magnetic_order": "none"}, "notes_on_the_results": {"notes": ["Every transition is moved up by 0.90 eV, which makes the least direct gap 5.52 eV, as in HSE06. The band gap in HSE06 is 5.02 eV, and without phonons nothing is absorbed between the two.", "The transition across r²SCAN's least direct gap, at the zone-boundary point k = (0.5, 0.5, −0.5), is weak: its Kane energy 2|p|²/m is 0.67 eV, as a mean over polarisations. The first transition at that point whose mean Kane energy is 1 eV or more lies 0.83 eV higher.", "Some polarisation reaches 1 per μm at 5.52 eV, and at 6.00 eV all of them do, a spread of 0.48 eV. The first polarisation lies nearly perpendicular to the ab plane and the last along b, 90° apart.", "Up to 13 eV, the mean ε₂, smoothed, has peaks of 13 at 6.7 eV and 2.9 at 12.6 eV.", "The mean indices, the absorption, its onsets and the efficiency are from n and k averaged over the three principal polarisations, whose permittivities are the eigenvalues of the complex tensor. The electronic permittivity is the mean of those eigenvalues in the static limit, and so needn't be the mean index squared.", "The onsets share the error of HSE06's gap. In our tests on crystals other than halides to which it gave 4 to 6 eV, HSE06 missed 14 measured band gaps by 0.4 eV on average, nearly always too narrow, and 28 edges of absorption by as much, either way."]}, "run_times": {"this_property": ["HSE06 single point with band energies (4 atoms, 147 k-points, bands at 7 k-points): 5 s on 16 vCPUs (AMD EPYC).", "r²SCAN single point with independent-particle optics, 2 runs (4 atoms, 405 k-points): 3 s (1 k-point for the optics, 8 empty bands) and 15 s (11 empty bands) on 4 vCPUs (AMD EPYC).", "Together these used 2.5 vCPU-minutes."]}}